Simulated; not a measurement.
{"material": "Mg(0001) on Si-ended Ti₃SiC₂(0001) (312 MAX structure)", "family": "metal films on conducting carbides and nitrides", "design": {"metal": "Mg(0001)", "substrate": "Ti3SiC2(0001):Si"}, "interface": "Mg(0001) on Si-ended Ti₃SiC₂(0001) (312 MAX structure)", "metal_structure": "hcp", "model": "A clean film on a clean face, at 0 K. It is strained to a common cell with at least six of its atoms to a layer, and never to a smaller one or a multiple of that, even where the two lattices match, so it usually meets the face at many different sites. The work of adhesion is the work to part them, or twice the metal's surface energy if that is less. The contact angle follows from it by the Young–Dupré equation.", "method": "r²SCAN+rVV10 with PAW at 450 eV, in the DFT code. The learned potential PET-MAD searched for the face's reconstruction and the film's placing, and DFT relaxed the lowest that it found, with the ceramic's lower half held and the film's outer layers rigid. There is no dipole correction. Each material's crystal and surface energy, and an insulator's band edges, were calculated once beforehand, and aren't among this design's timed runs.", "check_against_measurements": {"summary": "The work of adhesion was compared with published wetting, mostly read at second hand (Samsonov 1980, Xiao 1996, Nicholas 1998, Frage 2002, and others). Nearly all is of liquid drops, whose works were divided by 0.78, the median ratio of the liquids' measured tensions to the calculated surface energies. Only six pairs on these crystals were scored, too few for a verdict. Changes between Ag, Cu, Co and Ni on TiN were 0.89 J/m² off, against 1.68 for predicting none. The one change of substrate was 2.7 J/m² off, against a single doubtful angle for Co on ZrN, so the least change is supported only for a change of metal. On TiN and TiC, Ag, Cu, Co and Sn came out 0.5 to 1.2 J/m² too high. Pairs that reacted in the laboratory or were disputed were left out, though some are allowed here, such as Co on TiC. The angle was not scored, and the height is unchecked. Those six are all on the rock salt structure. Two that were found later, Cu on Mo₂C and Ag on Ti₂SnC, were missed by 0.1 and 0.2 J/m². The second was calculated to wet fully, so its value is just twice silver's surface energy. The other structures are unchecked, as are films of Sb, Bi and compounds.", "properties": {"work of adhesion": {"bar": "missed, with an error in a change of 1.30 J/m² where at most 0.45 was allowed, on 4 independent changes where 8 were needed", "least_change_taken_as_resolved": "1.5 J/m²"}}}, "warnings": ["This face's ending names its highest atoms, or an ionic crystal's highest cation, which needn't make up its whole outer plane."], "caution": "Some of these results are doubtful; see the notes after them.", "work_of_adhesion_J_per_m2": 1.33, "work_to_part_J_per_m2": 1.95, "work_to_part_before_sides_relax_J_per_m2": 2.5, "work_to_part_by_PET_MAD_J_per_m2": 2.29, "given_back_as_sides_relax_J_per_m2": {"film": 0.05, "ceramic": 0.5}, "contact_angle_degrees": 0, "metal_surface_energy_J_per_m2": 0.66, "ceramic_surface_energy_mean_of_both_faces_J_per_m2": 3.21, "first_layer_above_highest_ceramic_atom_angstrom": 2.19, "first_layer_to_nearest_ceramic_atom": {"Mg–Ti": {"least_angstrom": 4.03, "mean_angstrom": 4.41, "film_atoms": 7, "film_atoms_near_the_least": 3, "near_means_within_angstrom": 0.35}, "Mg–C": {"least_angstrom": 5.26, "mean_angstrom": 5.49, "film_atoms": 7, "film_atoms_near_the_least": 6, "near_means_within_angstrom": 0.35}, "Mg–Si": {"least_angstrom": 2.63, "mean_angstrom": 2.69, "film_atoms": 7, "film_atoms_near_the_least": 7, "near_means_within_angstrom": 0.35}}, "in_the_top_angstrom_of_a_cell_of_the_bare_face": "1 Si", "area_angstrom2": 56.8, "film_principal_strains": [-0.0384, -0.0384], "angle_as_laid_between_film_shortest_in_plane_bond_and_face_shortest_repeat_degrees": 21.8, "k_mesh": [4, 4, 1], "crystals": ["Ti₃SiC₂ is indexed in P63/mmc, with a = 3.062 Å, c = 17.650 Å, as DFT relaxed it. It started from the Crystallography Open Database's entry 9009647, which PET-MAD relaxed first."], "structure_relaxed_by_PET_MAD": {"cell_angstrom": [[1.531, -7.954, 0.0], [7.654, -2.651, 0.0], [0.0, 0.0, 36.746]], "elements": ["Ti", "Ti", "Ti", "Ti", "Ti", "Ti", "Ti", "C", "C", "C", "C", "C", "C", "C", "Ti", "Ti", "Ti", "Ti", "Ti", "Ti", "Ti", "C", "C", "C", "C", "C", "C", "C", "Ti", "Ti", "Ti", "Ti", "Ti", "Ti", "Ti", "Si", "Si", "Si", "Si", "Si", "Si", "Si", "Ti", "Ti", "Ti", "Ti", "Ti", "Ti", "Ti", "C", "C", "C", "C", "C", "C", "C", "Ti", "Ti", "Ti", "Ti", "Ti", "Ti", "Ti", "C", "C", "C", "C", "C", "C", "C", "Ti", "Ti", "Ti", "Ti", "Ti", "Ti", "Ti", "Si", "Si", "Si", "Si", "Si", "Si", "Si", "Mg", "Mg", "Mg", "Mg", "Mg", "Mg", "Mg", "Mg", "Mg", "Mg", "Mg", "Mg", "Mg", "Mg", "Mg", "Mg", "Mg", "Mg", "Mg", "Mg", "Mg", "Mg", "Mg", "Mg", "Mg", "Mg", "Mg", "Mg"], "positions_angstrom": [[4.593, -6.186, 5.5], [1.532, -6.186, 5.5], [3.063, -3.534, 5.5], [7.655, -6.186, 5.5], [1.532, -0.883, 5.5], [6.124, -3.534, 5.5], [6.124, -8.837, 5.5], [6.124, -7.069, 6.531], [3.062, -7.069, 6.531], [4.593, -4.418, 6.531], [1.532, -4.418, 6.531], [3.062, -1.767, 6.531], [7.655, -4.418, 6.531], [7.655, -9.721, 6.531], [7.655, -7.953, 7.865], [4.593, -7.953, 7.865], [6.124, -5.302, 7.865], [3.062, -5.302, 7.865], [4.593, -2.651, 7.865], [1.532, -2.651, 7.865], [1.532, -7.953, 7.865], [4.593, -6.186, 9.128], [1.531, -6.186, 9.128], [3.062, -3.534, 9.128], [7.654, -6.186, 9.128], [1.531, -0.883, 9.128], [6.124, -3.534, 9.128], [6.124, -8.837, 9.128], [6.123, -7.07, 10.231], [3.062, -7.07, 10.231], [4.592, -4.418, 10.231], [1.531, -4.418, 10.231], [3.062, -1.767, 10.231], [7.654, -4.418, 10.231], [7.654, -9.721, 10.231], [7.654, -7.954, 12.272], [4.592, -7.954, 12.272], [6.123, -5.303, 12.272], [3.062, -5.303, 12.272], [4.592, -2.651, 12.272], [1.531, -2.651, 12.272], [0.0, 0.0, 12.272], [6.126, -7.068, 14.304], [3.065, -7.068, 14.307], [4.594, -4.417, 14.305], [1.535, -4.418, 14.308], [3.064, -1.767, 14.304], [7.658, -4.416, 14.306], [7.659, -9.717, 14.304], [4.593, -6.183, 15.415], [1.538, -6.189, 15.419], [3.062, -3.538, 15.416], [7.657, -6.187, 15.413], [1.532, -0.886, 15.416], [6.131, -3.533, 15.41], [6.127, -8.836, 15.407], [7.673, -7.952, 16.716], [4.586, -7.946, 16.705], [6.132, -5.293, 16.7], [3.056, -5.305, 16.727], [4.599, -2.654, 16.694], [1.52, -2.652, 16.714], [1.542, -7.953, 16.723], [6.132, -7.064, 17.968], [3.08, -7.07, 18.047], [4.59, -4.398, 17.981], [1.517, -4.443, 18.048], [3.049, -1.766, 17.958], [7.656, -4.42, 18.038], [7.682, -9.724, 17.989], [4.646, -6.14, 19.098], [1.562, -6.236, 19.182], [3.021, -3.502, 19.09], [7.626, -6.206, 19.131], [1.574, -0.888, 19.137], [6.097, -3.516, 19.107], [6.116, -8.848, 19.033], [7.515, -8.886, 21.202], [5.293, -7.559, 21.19], [6.206, -5.163, 21.222], [3.658, -4.865, 21.22], [3.815, -2.242, 21.247], [1.258, -2.587, 21.221], [9.186, -10.971, 21.181], [14.052, -16.117, 23.547], [12.061, -11.172, 23.477], [11.746, -14.121, 23.434], [11.242, -17.066, 23.049], [9.252, -12.236, 23.566], [16.497, -17.768, 23.206], [14.594, -12.989, 23.464], [13.419, -14.391, 26.056], [12.936, -17.44, 26.028], [11.013, -12.517, 26.075], [10.558, -15.547, 25.917], [8.599, -10.592, 26.055], [15.814, -16.307, 26.061], [13.848, -11.345, 26.021], [14.061, -16.039, 28.684], [12.093, -11.115, 28.684], [11.656, -14.145, 28.684], [11.218, -17.176, 28.684], [9.25, -12.252, 28.684], [16.467, -17.933, 28.684], [14.499, -13.009, 28.684], [13.405, -14.398, 31.246], [12.968, -17.428, 31.246], [11.0, -12.504, 31.246], [10.562, -15.534, 31.246], [8.594, -10.61, 31.246], [15.811, -16.292, 31.246], [13.843, -11.368, 31.246]]}, "structure_relaxed_by_DFT": {"cell_angstrom": [[1.531, -7.954, 0.0], [7.654, -2.651, 0.0], [0.0, 0.0, 36.746]], "elements": ["Ti", "Ti", "Ti", "Ti", "Ti", "Ti", "Ti", "C", "C", "C", "C", "C", "C", "C", "Ti", "Ti", "Ti", "Ti", "Ti", "Ti", "Ti", "C", "C", "C", "C", "C", "C", "C", "Ti", "Ti", "Ti", "Ti", "Ti", "Ti", "Ti", "Si", "Si", "Si", "Si", "Si", "Si", "Si", "Ti", "Ti", "Ti", "Ti", "Ti", "Ti", "Ti", "C", "C", "C", "C", "C", "C", "C", "Ti", "Ti", "Ti", "Ti", "Ti", "Ti", "Ti", "C", "C", "C", "C", "C", "C", "C", "Ti", "Ti", "Ti", "Ti", "Ti", "Ti", "Ti", "Si", "Si", "Si", "Si", "Si", "Si", "Si", "Mg", "Mg", "Mg", "Mg", "Mg", "Mg", "Mg", "Mg", "Mg", "Mg", "Mg", "Mg", "Mg", "Mg", "Mg", "Mg", "Mg", "Mg", "Mg", "Mg", "Mg", "Mg", "Mg", "Mg", "Mg", "Mg", "Mg", "Mg"], "positions_angstrom": [[4.593, -6.186, 5.5], [1.532, -6.186, 5.5], [3.063, -3.534, 5.5], [7.655, -6.186, 5.5], [1.532, -0.883, 5.5], [6.124, -3.534, 5.5], [6.124, -8.837, 5.5], [6.124, -7.069, 6.531], [3.062, -7.069, 6.531], [4.593, -4.418, 6.531], [1.532, -4.418, 6.531], [3.062, -1.767, 6.531], [7.655, -4.418, 6.531], [7.655, -9.721, 6.531], [7.655, -7.953, 7.865], [4.593, -7.953, 7.865], [6.124, -5.302, 7.865], [3.062, -5.302, 7.865], [4.593, -2.651, 7.865], [1.532, -2.651, 7.865], [1.532, -7.953, 7.865], [4.593, -6.186, 9.128], [1.531, -6.186, 9.128], [3.062, -3.534, 9.128], [7.654, -6.186, 9.128], [1.531, -0.883, 9.128], [6.124, -3.534, 9.128], [6.124, -8.837, 9.128], [6.123, -7.07, 10.231], [3.062, -7.07, 10.231], [4.592, -4.418, 10.231], [1.531, -4.418, 10.231], [3.062, -1.767, 10.231], [7.654, -4.418, 10.231], [7.654, -9.721, 10.231], [7.654, -7.954, 12.272], [4.592, -7.954, 12.272], [6.123, -5.303, 12.272], [3.062, -5.303, 12.272], [4.592, -2.651, 12.272], [1.531, -2.651, 12.272], [0.0, 0.0, 12.272], [6.126, -7.068, 14.292], [3.063, -7.069, 14.297], [4.593, -4.419, 14.295], [1.533, -4.419, 14.298], [3.061, -1.768, 14.292], [7.656, -4.418, 14.298], [7.659, -9.721, 14.295], [4.594, -6.184, 15.407], [1.536, -6.189, 15.411], [3.061, -3.536, 15.408], [7.656, -6.187, 15.406], [1.532, -0.884, 15.407], [6.128, -3.535, 15.406], [6.127, -8.839, 15.399], [7.667, -7.956, 16.682], [4.592, -7.952, 16.671], [6.129, -5.297, 16.678], [3.06, -5.305, 16.694], [4.595, -2.655, 16.666], [1.524, -2.655, 16.684], [1.539, -7.955, 16.692], [6.129, -7.07, 17.937], [3.075, -7.075, 17.999], [4.594, -4.402, 17.963], [1.521, -4.433, 18.003], [3.056, -1.769, 17.93], [7.654, -4.422, 17.995], [7.679, -9.722, 17.958], [4.631, -6.167, 19.059], [1.558, -6.216, 19.125], [3.032, -3.513, 19.06], [7.628, -6.211, 19.086], [1.567, -0.889, 19.078], [6.102, -3.517, 19.069], [6.121, -8.852, 19.004], [7.574, -8.79, 21.141], [5.26, -7.582, 21.123], [6.202, -5.158, 21.138], [3.507, -5.021, 21.132], [3.876, -2.264, 21.164], [1.29, -2.614, 21.118], [9.242, -10.884, 21.106], [14.032, -16.078, 23.462], [12.057, -11.163, 23.431], [11.73, -14.119, 23.353], [11.204, -17.085, 23.12], [9.243, -12.238, 23.451], [16.443, -17.81, 23.239], [14.556, -12.969, 23.407], [13.414, -14.369, 25.951], [12.944, -17.414, 25.93], [11.01, -12.493, 25.964], [10.564, -15.53, 25.841], [8.598, -10.577, 25.938], [15.814, -16.288, 25.96], [13.846, -11.332, 25.936], [14.062, -16.015, 28.535], [12.094, -11.091, 28.535], [11.656, -14.121, 28.535], [11.219, -17.151, 28.535], [9.251, -12.227, 28.535], [16.467, -17.909, 28.535], [14.499, -12.985, 28.535], [13.406, -14.374, 31.098], [12.968, -17.404, 31.098], [11.0, -12.48, 31.098], [10.563, -15.51, 31.098], [8.595, -10.586, 31.098], [15.811, -16.267, 31.098], [13.843, -11.343, 31.098]]}, "work_of_adhesion_is_capped": "The calculated work to part is larger than the metal's own work of cohesion, so the work of adhesion is the latter. The work to part is the interface's, and a margin of under about 0.1 J/m² doesn't settle which would break first.", "notes_on_the_results": {"known_limit": "The work to part is the strained film's, while the metal's surface energy is the unstrained one. The contact angle, the cap on the work of adhesion and any interface energy therefore mix the two, and may be biased where the strain changes the film's area by over 5%, as it does in this cell. The size of that bias wasn't calculated. "}, "run_times": ["search of a film's placings with PET-MAD (112 atoms): 140 s on 16 vCPUs (AMD EPYC).", "r²SCAN+rVV10 relaxation of a slab, 6 runs (28 to 112 atoms): 68 to 2,494 s each on 16 vCPUs (AMD EPYC, Intel Xeon)."]}